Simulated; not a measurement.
{"defect": "interstitial Si", "place": "2.6 Å into the amorphous SiO₂ from interface 1, the upper (001) face of Si under SiO₂", "stack": "HfO₂/SiO₂ on Si(001)", "series": ["interstitial Si in a stack of HfO₂/SiO₂ on Si(001), by its depth at interface 2, the first interface of SiO₂ with HfO₂"], "model": "The clean cell has 289 atoms and is 10.9 × 10.9 Å in the plane. It repeats 16 Å of Si, 6 Å of amorphous SiO₂, 10 Å of amorphous HfO₂ and 6 Å of amorphous SiO₂, with no vacuum. The cell is a periodic stack of 16 Å of Si(001), at its own r²SCAN lattice in the plane, and 10 Å of amorphous HfO₂, of about 9.5 g/cm³, with 6 Å of amorphous SiO₂ between them on each side. The channel's two faces have 24 Si–O and 4 Si–H bonds, and 2 Si–Si between their own atoms. The film has just enough oxygen to close every shell. The learned potentials NEP89 and PET-MAD melted the film and cooled it over about 160 ps, with restraints that kept the faces' chosen bonds, the layers and a small dipole, and kept it from crystallising. It was chosen from several such quenches for a clean gap and a weak field in the channel, in r²SCAN. r²SCAN made and undid 24 defects in it, to let it settle, and relaxed its atoms and its period. A real interface has many local structures, and this is only one model.", "method": "Plane-wave PAW DFT in our DFT code, with waves that fade out about a cutoff of 510 eV and end at 561, the one k-point (¼, ¼, ¼) and 0.01 eV of Gaussian smearing. The meta-GGA r²SCAN and the screened hybrid HSE06 each relaxed all the atoms, at a fixed lattice. The learned potential PET-MAD, which knows no charge, relaxed 74 starts near this site and proposed 32 forms. Rough neutral single points, and then the relaxed states' orbitals, suggested which charges could be stable with the Fermi level between about -1.6 and 2.7 eV on HSE06's scale below. No charge past ±4 was tried, nor past ±2 in a cell that differs from the clean one only by an O atom or an added H. r²SCAN relaxed the likeliest forms, and some that were built by rule, with the charge +2, +1, 0, −1 or −2. In each charge that it held, it also relaxed any new form among the lowest two that another learned potential found from those forms and 32 or more distortions. That search had two rounds, whose starts and forms are counted together, repeats included. The second had more and other distortions, and handed up to twice as many forms to r²SCAN. HSE06 relaxed the lowest of them and further starts, with the charge +2, +1, 0, −1 or −2. Each charge's lowest state was then solved again, in every functional, with a free spin and a search for lower electronic states. A charge counts only if it stays at the defect. Its periodic images are removed by this study's own solution of Komsa and Pasquarello's model, with a Gaussian charge and a fitted dipole between layers of calculated permittivity, lined up at the far atoms. As a check, HSE06 relaxed each state again in a cell of twice the area, without that search. A layer's band edges are calculated apart, in the same functional on a k-mesh, and lined up by the potential at its inner atoms. They are the bulk material's, and lack a thin layer's confinement, though a monolayer's are those of the lone sheet. A crystal's have r²SCAN's shift from spin–orbit coupling, which nothing else has, and a glass's lie in the tails of its bands. No energy has vibrations or temperature.", "known_errors": "Against 10 measured levels of dangling bonds at Si and SiC under SiO₂, HSE06 was 0.58 eV off on average (28% of the gap). That failed our check, as it did no better between like cases than predicting no change. On Si its +1/0 levels were on average 0.31 eV too low (28%), and its 0/−1 levels 0.13 eV too high (12%). On SiC those of a C adatom over a second-layer C, which may not be the measured centre, were 2.01 eV too high (62%). Against 46 measured levels of main-group defects in bulk crystals, placed in the middle of such stacks' channels, HSE06 gave a value for 43, and was 0.13 eV off on average (7% of the gap). That missed our marks, but beat predicting no change between like cases. Against 24 measured levels of transition metals placed likewise, HSE06 was 0.18 eV off on average (13% of the gap). That passed our check. Against 9 measured levels in insulators, which are less surely assigned, HSE06 gave a value for 7, and was 0.54 eV off on average (8% of the insulator's calculated gap), mostly too low. That missed our marks, but beat predicting no change between like cases. Against 36 measured valence offsets at insulators, HSE06 was 0.73 eV off on average (36% of their size), mostly too low. That missed our marks, but beat predicting no change between like cases. HSE06's isotropic hyperfine couplings were a median of 22% from 9 measured ones. That missed our marks, but beat predicting no change between like cases. This stack's HSE06 barrier for holes from Si into amorphous SiO₂, as a mean over its interfaces, is 0.61 eV (14%) under the median of 4 laboratories' measurements. This stack's HSE06 barrier for holes from amorphous HfO₂ into amorphous SiO₂, as a mean over its interfaces, is 0.54 eV (53%) under the median of 2 laboratories' measurements. This stack's HSE06 barrier for electrons from the valence edge of Si into amorphous SiO₂, as a mean over its interfaces, is 0.63 eV (15%) under the median of 2 laboratories' measurements. A 4×4 k-mesh moved r²SCAN's formation energies of seven defects by up to 0.03 eV (about 1%) in a stack on Si that is 12 Å wide, and a Si vacancy's by 0.18 eV (about 5%) in one of 11 Å. The search for forms had one round unless the method says two, and it can miss a lower one, above all in a glass. After one round, a harder search put some charge over 0.1 eV lower in r²SCAN in 18 of 70 random defects, by 0.55 eV on average (19% of those formation energies) and up to 1.3. After two, a third round did so in 8 of 50 others, by 0.47 eV on average (23% of those formation energies) and up to 1.0. A state with fewer than two unpaired electrons had our DFT code's light search for lower electronic states, and its standard one lowered none of 180 such states. In 139 defects, VASP's r²SCAN levels on the same structures differed by 0.02 eV on average (0.8% of the first layer's HSE06 gap).", "notes": ["In HSE06 these atoms have left their sites in the clean stack, by up to 2.1 Å: in charge 0, O289; in charge −1 and −2, O169. The energies and levels of such a charge include that rearrangement.", "In charge −1 the atoms ended in different forms in HSE06 and r²SCAN, so part of their difference is one of structure.", "In HSE06's charge 0, −1 and −2 the added atom has pushed one of the stack's own over 2 Å away. The place given is the added atom's, and the trap may lie several Å from it.", "A cell of twice the area moves HSE06's energy of charge −2 by -0.44 eV, so the values aren't converged to better than that.", "The defect may have further levels in its own layer's wider gap, since a charge whose orbital lies in the bands of Si can't be kept on it here.", "In charge +2 it lies 1.3 Å into the amorphous SiO₂ from interface 1, the upper (001) face of Si under SiO₂.", "At a level outside the gap of Si, one of the two charges would in time give its carrier to those bands. It stays at the defect here, since this thin cell's gap is wider or its own atoms hold it."], "conventions": "Edges, levels and orbitals count from each functional's own valence edge of Si, where that layer comes nearest to the defect. A formation energy has the Fermi level there, and exchanges atoms with Si. A solid element has its r²SCAN structure, a dense k-mesh, and no spin unless it's Cr, Mn, Fe, Co or Ni. Atoms keep their numbers in the clean stack. The near atoms' places count from the defect's centre, with z across the layers. Each is at its periodic image nearest that, so a bond may cross the cell's edge. An IAO charge is an atom's charge in our DFT code's intrinsic atomic orbitals. A distortion includes any shift of whole layers against each other, which so small a cell can exaggerate.", "band_edges_eV": {"HSE06": {"Si": {"valence": 0.0, "conduction": 1.13}, "amorphous SiO₂": {"valence": -3.77, "conduction": 3.71}, "amorphous HfO₂": {"valence": -3.2, "conduction": 2.36}}, "HISS": {"Si": {"valence": 0.0, "conduction": 1.41}, "amorphous SiO₂": {"valence": -4.27, "conduction": 4.28}, "amorphous HfO₂": {"valence": -3.63, "conduction": 2.73}}, "TASK": {"Si": {"valence": 0.0, "conduction": 1.0}, "amorphous SiO₂": {"valence": -3.53, "conduction": 4.97}, "amorphous HfO₂": {"valence": -2.93, "conduction": 2.39}}, "r²SCAN": {"Si": {"valence": 0.0, "conduction": 0.76}, "amorphous SiO₂": {"valence": -3.17, "conduction": 3.19}, "amorphous HfO₂": {"valence": -2.68, "conduction": 1.77}}, "G₀W₀ from HSE06, in the bulk crystal, on HSE06's scale, with no like correction to the defect's levels": {"known_error": "G₀W₀'s edges aren't shown to be better than the hybrids'. It has no vertex terms or vibrations, its gap of Si is 1.41 eV, or 26% over the 1.12 measured at room temperature, and a start from r²SCAN made seven crystals' gaps 6 to 15% narrower.", "Si": {"valence": -0.55, "conduction": 0.86}}}, "lowest held charges as the Fermi level rises through the gap of Si": {"HSE06": ["0"], "HISS": ["0", "−1"], "TASK": ["0", "−2"], "r²SCAN": ["0"]}, "charge_transition_levels": [{"charges": "+2/+1", "eV": {"HSE06": -0.47, "HISS": -0.61, "TASK": -0.47, "r²SCAN": -0.47}, "against Si": {"under the valence edge": ["HSE06", "HISS", "TASK", "r²SCAN"]}, "in_HSE06": {"both_charges_can_be_the_lowest": false, "mass_weighted_distortion_angstrom_root_u": 17.2, "note": "The two charges differ in their bonds, so the distortion and any relaxation energy include that rebonding, which may have a barrier.", "from the edges of Si, eV": {"over_valence": -0.47, "under_conduction": 1.59}, "from the edges of amorphous SiO₂, eV": {"over_valence": 3.3, "under_conduction": 4.17}, "from the edges of amorphous HfO₂, eV": {"over_valence": 2.73, "under_conduction": 2.82}, "at the fixed atoms of charge +2": {"vertical_level_eV": 0.35, "relaxation_energy_eV": 0.82}, "eV in a cell of twice the area": -0.6}}, {"charges": "+2/0", "eV": {"HSE06": -0.53, "HISS": -0.44, "TASK": -0.82, "r²SCAN": -0.63}, "against Si": {"under the valence edge": ["HSE06", "HISS", "TASK", "r²SCAN"]}, "in_HSE06": {"both_charges_can_be_the_lowest": true, "mass_weighted_distortion_angstrom_root_u": 22.0, "note": "The two charges differ in their bonds, so the distortion and any relaxation energy include that rebonding, which may have a barrier.", "from the edges of Si, eV": {"over_valence": -0.53, "under_conduction": 1.65}, "from the edges of amorphous SiO₂, eV": {"over_valence": 3.24, "under_conduction": 4.23}, "from the edges of amorphous HfO₂, eV": {"over_valence": 2.67, "under_conduction": 2.89}, "eV in a cell of twice the area": -0.6}}, {"charges": "+1/0", "eV": {"HSE06": -0.59, "HISS": -0.28, "TASK": -1.17, "r²SCAN": -0.8}, "against Si": {"under the valence edge": ["HSE06", "HISS", "TASK", "r²SCAN"]}, "in_HSE06": {"both_charges_can_be_the_lowest": false, "mass_weighted_distortion_angstrom_root_u": 16.3, "note": "The two charges differ in their bonds, so the distortion and any relaxation energy include that rebonding, which may have a barrier.", "from the edges of Si, eV": {"over_valence": -0.59, "under_conduction": 1.72}, "from the edges of amorphous SiO₂, eV": {"over_valence": 3.18, "under_conduction": 4.3}, "from the edges of amorphous HfO₂, eV": {"over_valence": 2.61, "under_conduction": 2.95}, "at the fixed atoms of charge +1": {"vertical_level_eV": 1.06, "relaxation_energy_eV": 1.65}, "eV in a cell of twice the area": -0.61}}, {"charges": "0/−1", "eV": {"HSE06": 1.28, "HISS": 1.28, "TASK": 1.3, "r²SCAN": 0.94}, "against Si": {"over the conduction edge": ["HSE06", "TASK", "r²SCAN"], "in the gap": ["HISS"]}, "in_HSE06": {"both_charges_can_be_the_lowest": true, "mass_weighted_distortion_angstrom_root_u": 24.4, "note": "The two charges differ in their bonds, so the distortion and any relaxation energy include that rebonding, which may have a barrier.", "from the edges of Si, eV": {"over_valence": 1.28, "under_conduction": -0.15}, "from the edges of amorphous SiO₂, eV": {"over_valence": 5.05, "under_conduction": 2.42}, "from the edges of amorphous HfO₂, eV": {"over_valence": 4.48, "under_conduction": 1.08}, "eV in a cell of twice the area": 1.32}}, {"charges": "−1/−2", "eV": {"HSE06": 1.29, "HISS": 1.8, "TASK": 0.41, "r²SCAN": 0.98}, "against Si": {"over the conduction edge": ["HSE06", "HISS", "r²SCAN"], "in the gap": ["TASK"]}, "in_HSE06": {"both_charges_can_be_the_lowest": true, "mass_weighted_distortion_angstrom_root_u": 19.2, "that without the shift of the whole Si against the rest": 17.3, "note": "The two charges differ in their bonds, so the distortion and any relaxation energy include that rebonding, which may have a barrier.", "from the edges of Si, eV": {"over_valence": 1.29, "under_conduction": -0.16}, "from the edges of amorphous SiO₂, eV": {"over_valence": 5.06, "under_conduction": 2.42}, "from the edges of amorphous HfO₂, eV": {"over_valence": 4.49, "under_conduction": 1.07}, "at the fixed atoms of charge −2": {"vertical_level_eV": 0.17, "relaxation_energy_eV": 1.12}, "eV in a cell of twice the area": 0.81}}], "U = E(q+1) + E(q−1) − 2E(q), in eV, by q": {"+1": {"HSE06": -0.12, "HISS": 0.33, "TASK": -0.7, "r²SCAN": -0.33}, "0": {"HSE06": 1.87, "HISS": 1.56, "TASK": 2.47, "r²SCAN": 1.74}, "−1": {"HSE06": 0.01, "HISS": 0.51, "TASK": -0.9, "r²SCAN": 0.04}}, "charge_states": [{"charge": "+2", "formation_energy_eV": {"HSE06": 3.03, "HISS": 3.07, "r²SCAN": 3.18}, "in_HSE06": {"net_spin_moment_mu_B": 0, "atoms": [{"atom": "Si290", "bonds_angstrom": {"O99": 1.796, "O106": 1.809}, "bond_angles_degrees": [79.0], "iao_charge": 0.88}, {"atom": "Hf136", "bonds_angstrom": {"O226": 1.983, "O124": 1.993, "O167": 2.018, "O288": 2.077, "O238": 2.105}, "iao_charge": 1.56, "iao_charge_in_the_clean_stack": 1.57}, {"atom": "O165", "bonds_angstrom": {"Hf148": 2.042, "Hf168": 2.172, "Hf274": 2.312}, "bond_angles_degrees": [104.8, 109.7, 114.5], "iao_charge": -0.81, "iao_charge_in_the_clean_stack": -0.81}], "new_bonds_angstrom": {"O99–Si290": 1.8, "O106–Si290": 1.81, "O165–Hf274": 2.31}, "broken_bonds_angstrom": {"Hf136–O165": 2.93}, "largest_move_of_a_host_atom_angstrom": {"within 5 Å": 0.31, "beyond": 0.6}, "localised_orbitals": [{"eV": 0.2, "spin": "both", "filling": 0.0, "share_on_the_near_atoms": 0.67, "largest_shares": {"Si290": 0.35, "Si92": 0.08, "Si84": 0.07, "Si83": 0.05}}], "included_correction_for_periodic_images_eV": -0.08, "near_atoms_angstrom": {"O201": [0.15, 0.65, 1.68], "H104": [-1.0, 1.32, -1.66], "Si290": [-0.85, -2.1, -1.3], "Si138": [1.0, 2.01, 1.97], "O107": [2.39, -1.44, -1.38], "Hf140": [-0.51, -0.6, 3.07], "O289": [0.82, 3.03, 0.72], "O242": [2.52, -1.73, 1.28], "Si93": [-1.31, 0.89, -3.05], "O99": [0.38, -2.58, -2.52], "O262": [2.62, 1.77, 2.03], "Si96": [1.83, -1.61, -2.9], "Si175": [3.32, -2.0, -0.12], "O252": [1.4, -0.87, 3.71], "O169": [-0.47, -3.96, 0.95], "Si269": [2.72, -1.45, 2.88], "Si87": [0.56, -0.02, -4.2], "O106": [-1.26, -3.84, -1.53], "Hf274": [-1.87, 3.68, 7.68], "O238": [-2.73, -3.42, 8.16], "Hf168": [0.0, -4.63, 9.49], "O165": [-1.44, 4.65, 9.73], "O124": [-4.59, -2.56, 9.73], "O288": [-1.3, -3.23, 10.5], "Hf136": [-3.21, -3.94, 10.14], "Hf148": [-0.81, 3.12, 10.92], "O167": [-4.17, 5.17, 9.99], "O226": [-3.53, -4.42, 12.04]}}, "change of HSE06's formation energy in a cell of twice the area, eV": 0.15, "higher_forms_without_the_electronic_search": {"r²SCAN": [{"eV_higher": 0.05, "net_spin_moment_mu_B": 0, "new_bonds_angstrom": {"O99–Si290": 1.85, "O106–Si290": 1.86, "O165–Hf274": 2.31}, "broken_bonds_angstrom": {"Hf136–O165": 2.92}}, {"eV_higher": 0.43, "net_spin_moment_mu_B": 0, "new_bonds_angstrom": {"O99–Si290": 1.8, "O107–Si290": 1.8, "O165–Hf274": 2.3}, "broken_bonds_angstrom": {"Hf136–O165": 2.92}}]}}, {"charge": "+1", "formation_energy_eV": {"HSE06": 2.56, "HISS": 2.47, "r²SCAN": 2.71}, "in_HSE06": {"net_spin_moment_mu_B": 1, "atoms": [{"atom": "Si290", "bonds_angstrom": {"O201": 1.715}, "iao_charge": 0.64}, {"atom": "Hf140", "bonds_angstrom": {"O173": 1.949, "O252": 2.025, "O286": 2.082, "O139": 2.115, "O201": 2.254, "O277": 2.773}, "iao_charge": 1.53, "iao_charge_in_the_clean_stack": 1.69}], "new_bonds_angstrom": {"O201–Si290": 1.72}, "largest_move_of_a_host_atom_angstrom": {"within 5 Å": 0.29, "beyond": 0.1}, "hirshfeld_spins": {"Si290": 0.51, "Hf140": 0.27}, "hyperfine_couplings_MHz": [{"atom": "Si290", "isotope": "Si-29", "isotropic": -69.8, "principal_values": [-225.7, 1.4, 14.9]}, {"atom": "Hf140", "isotope": "Hf-177", "isotropic": 160.7, "principal_values": [144.8, 152.1, 185.3]}, {"atom": "O201", "isotope": "O-17", "isotropic": -14.1, "principal_values": [-29.2, -8.7, -4.4]}, {"atom": "Si138", "isotope": "Si-29", "isotropic": -24.0, "principal_values": [-27.7, -22.3, -22.1]}], "localised_orbitals": [{"eV": -1.64, "spin": "up", "filling": 1.0, "share_on_the_near_atoms": 0.57, "largest_shares": {"Si290": 0.31, "Hf140": 0.12, "O201": 0.05}}, {"eV": 0.62, "spin": "down", "filling": 0.0, "share_on_the_near_atoms": 0.93, "largest_shares": {"Si290": 0.46, "Hf140": 0.25, "O201": 0.07}}, {"eV": 1.67, "spin": "up", "filling": 0.0, "share_on_the_near_atoms": 0.84, "largest_shares": {"Si290": 0.3, "Hf140": 0.26, "O201": 0.08, "O242": 0.06}}, {"eV": 1.94, "spin": "down", "filling": 0.0, "share_on_the_near_atoms": 0.57, "largest_shares": {"Si290": 0.21, "Hf140": 0.15, "O201": 0.05, "O242": 0.04}}], "included_correction_for_periodic_images_eV": 0.02, "near_atoms_angstrom": {"Si290": [0.46, -0.68, 0.45], "O201": [0.39, 0.58, 1.61], "H104": [-1.08, 1.32, -1.71], "Si138": [1.17, 2.05, 1.96], "O242": [2.39, -1.53, 1.19], "O289": [1.03, 2.93, 0.64], "O107": [2.49, -1.39, -1.44], "Hf140": [-0.57, -0.84, 3.07], "Si93": [-1.36, 0.9, -3.11], "O99": [0.62, -2.72, -2.57], "Si96": [1.79, -1.65, -2.95], "O262": [2.73, 1.72, 2.12], "Si175": [3.36, -1.93, -0.18], "O252": [1.34, -0.92, 3.71], "O169": [-0.48, -3.99, 0.99], "Si269": [2.67, -1.47, 2.88], "Si87": [0.54, -0.01, -4.21], "O139": [-0.11, -2.9, 3.22], "O173": [-2.41, -1.33, 3.51], "O286": [-1.15, 0.78, 4.25], "O277": [-0.61, -1.87, 5.64]}}, "change of HSE06's formation energy in a cell of twice the area, eV": 0.01, "higher_forms_without_the_electronic_search": {"r²SCAN": [{"eV_higher": 0.42, "net_spin_moment_mu_B": 1, "new_bonds_angstrom": {"Hf140–Si290": 2.85, "O169–Si290": 1.82}}, {"eV_higher": 0.58, "net_spin_moment_mu_B": 1, "new_bonds_angstrom": {"O99–Si290": 1.92, "O106–Si290": 1.9, "O165–Hf274": 2.32}, "broken_bonds_angstrom": {"Hf136–O165": 2.92}}]}}, {"charge": "0", "formation_energy_eV": {"HSE06": 1.97, "HISS": 2.19, "r²SCAN": 1.92}, "in_HSE06": {"net_spin_moment_mu_B": 0, "atoms": [{"atom": "Si290", "bonds_angstrom": {"O201": 1.631, "O289": 1.728}, "bond_angles_degrees": [91.6], "iao_charge": 0.9}, {"atom": "Si138", "bonds_angstrom": {"O164": 1.607, "O262": 1.627, "O289": 1.674, "Si251": 2.427}, "bond_angles_degrees": [102.3, 104.1, 106.1, 106.6, 115.2, 121.4], "iao_charge": 1.35, "iao_charge_in_the_clean_stack": 1.8}, {"atom": "O201", "bonds_angstrom": {"Si290": 1.631, "Hf140": 1.967}, "bond_angles_degrees": [110.8], "iao_charge": -0.79, "iao_charge_in_the_clean_stack": -0.84}, {"atom": "Si251", "bonds_angstrom": {"O220": 1.635, "O105": 1.643, "O237": 1.647, "Si138": 2.427}, "bond_angles_degrees": [101.9, 102.4, 103.2, 105.7, 122.4, 122.8], "iao_charge": 1.38, "iao_charge_in_the_clean_stack": 1.84}, {"atom": "O289", "bonds_angstrom": {"Si138": 1.674, "Si290": 1.728, "Hf140": 2.425}, "bond_angles_degrees": [89.6, 130.7, 139.2], "iao_charge": -0.87, "iao_charge_in_the_clean_stack": -0.92}], "new_bonds_angstrom": {"Si138–Si251": 2.43, "Hf140–O289": 2.42, "O201–Si290": 1.63, "O289–Si290": 1.73}, "broken_bonds_angstrom": {"Si138–O201": 4.08, "Si251–O289": 3.49}, "largest_move_of_a_host_atom_angstrom": {"within 5 Å": 2.16, "beyond": 0.2}, "included_correction_for_periodic_images_eV": 0.0, "near_atoms_angstrom": {"Si290": [0.0, 0.0, 0.0], "O201": [-0.94, -0.99, 0.89], "O289": [0.37, 0.96, 1.38], "H104": [-1.23, 1.43, -1.77], "Hf140": [-0.6, -0.73, 2.81], "Si138": [1.22, 2.36, 1.77], "O107": [2.52, -1.47, -1.42], "O242": [2.58, -1.71, 1.24], "Si93": [-1.41, 0.89, -3.15], "Si96": [1.77, -1.71, -2.87], "O99": [0.59, -2.79, -2.53], "O252": [1.3, -0.87, 3.52], "O262": [2.76, 1.9, 2.01], "Si175": [3.38, -2.04, -0.16], "O169": [-0.45, -4.02, 0.97], "Si269": [2.7, -1.44, 2.85], "Si87": [0.52, -0.07, -4.15], "Si251": [1.44, 3.96, -0.04], "O105": [1.7, 3.52, -1.6], "O164": [0.63, 2.79, 3.2], "O220": [-0.06, 4.62, -0.09], "O237": [2.78, 4.85, 0.31]}}, "change of HSE06's formation energy in a cell of twice the area, eV": 0.0, "higher_forms_without_the_electronic_search": {"HSE06": [{"eV_higher": 0.07, "net_spin_moment_mu_B": 0, "new_bonds_angstrom": {"O121–Hf239": 2.63, "Si138–Si290": 2.35, "O201–Si290": 1.65, "O242–Si290": 1.6, "Si269–Si290": 2.34}, "broken_bonds_angstrom": {"Si138–O201": 3.11, "O242–Si269": 3.19}}], "r²SCAN": [{"eV_higher": 0.14, "net_spin_moment_mu_B": 0, "new_bonds_angstrom": {"O121–Hf239": 2.65, "Si138–Si290": 2.35, "O201–Si290": 1.65, "O242–Si290": 1.61, "Si269–Si290": 2.34}, "broken_bonds_angstrom": {"Si138–O201": 3.12, "O242–Si269": 3.2}}, {"eV_higher": 0.46, "net_spin_moment_mu_B": 0, "new_bonds_angstrom": {"Si138–Si290": 2.5, "O201–Si290": 1.65}, "broken_bonds_angstrom": {"Si138–O201": 3.38}}, {"eV_higher": 0.55, "net_spin_moment_mu_B": 0, "new_bonds_angstrom": {"O201–Si290": 1.75}}, {"eV_higher": 0.95, "net_spin_moment_mu_B": 0, "new_bonds_angstrom": {"O121–Hf239": 2.77, "Hf140–Si290": 2.57, "O201–Si290": 1.75, "O242–Si290": 1.6, "Si269–Si290": 2.34}, "broken_bonds_angstrom": {"O242–Si269": 3.28}}, {"eV_higher": 1.12, "net_spin_moment_mu_B": 0, "new_bonds_angstrom": {"Hf140–O169": 2.05, "Si160–Si290": 2.25, "O220–Si290": 1.59, "Si282–Si290": 2.26}, "broken_bonds_angstrom": {"Hf140–O286": 3.41, "Si160–O220": 3.25, "O169–Si282": 3.74}}, {"eV_higher": 1.17, "net_spin_moment_mu_B": 0, "new_bonds_angstrom": {"Hf140–Si290": 2.8, "O169–Si290": 1.85}}, {"eV_higher": 1.21, "net_spin_moment_mu_B": 0, "new_bonds_angstrom": {"Si96–Si175": 2.42, "O107–Si290": 1.62, "O121–Hf239": 2.41, "Hf140–Si290": 2.63, "O201–Si290": 1.75, "O242–Si290": 1.67}, "broken_bonds_angstrom": {"Si96–O107": 2.79, "Si175–O242": 3.0, "Hf239–O273": 3.01}}]}}, {"charge": "−1", "formation_energy_eV": {"HSE06": 3.25, "HISS": 3.47, "r²SCAN": 2.86}, "in_HSE06": {"net_spin_moment_mu_B": 1, "atoms": [{"atom": "Si290", "bonds_angstrom": {"O169": 1.635, "Si160": 2.223, "Si282": 2.312}, "bond_angles_degrees": [98.7, 105.2, 123.3], "iao_charge": 0.36}, {"atom": "Hf140", "bonds_angstrom": {"O169": 1.936, "O201": 1.965, "O173": 2.025, "O252": 2.057, "O139": 2.211}, "iao_charge": 1.65, "iao_charge_in_the_clean_stack": 1.69}, {"atom": "O286", "bonds_angstrom": {"Hf182": 2.054, "Hf208": 2.072, "Hf239": 2.18}, "bond_angles_degrees": [98.5, 104.1, 106.1], "iao_charge": -0.76, "iao_charge_in_the_clean_stack": -0.74}, {"atom": "Si160", "bonds_angstrom": {"O106": 1.623, "O236": 1.637, "O220": 1.641, "Si290": 2.223}, "bond_angles_degrees": [90.9, 106.5, 109.6, 115.0, 116.6, 117.0], "iao_charge": 1.41, "iao_charge_in_the_clean_stack": 1.84}, {"atom": "O169", "bonds_angstrom": {"Si290": 1.635, "Hf140": 1.936}, "bond_angles_degrees": [125.4], "iao_charge": -0.78, "iao_charge_in_the_clean_stack": -0.93}, {"atom": "Si282", "bonds_angstrom": {"O190": 1.607, "O127": 1.644, "O139": 1.65, "Si290": 2.312}, "bond_angles_degrees": [88.8, 106.7, 108.1, 109.8, 119.5, 121.5], "iao_charge": 1.34, "iao_charge_in_the_clean_stack": 1.77}], "new_bonds_angstrom": {"Hf140–O169": 1.94, "Si160–Si290": 2.22, "O169–Si290": 1.64, "Hf239–O286": 2.18, "Si282–Si290": 2.31}, "broken_bonds_angstrom": {"Hf140–O286": 2.85, "Si160–O169": 3.41, "O169–Si282": 3.16}, "largest_move_of_a_host_atom_angstrom": {"within 5 Å": 2.14, "beyond": 0.56}, "hirshfeld_spins": {"Si290": 0.59}, "hyperfine_couplings_MHz": [{"atom": "Si290", "isotope": "Si-29", "isotropic": -479.0, "principal_values": [-620.0, -410.6, -406.3]}, {"atom": "Si160", "isotope": "Si-29", "isotropic": -89.4, "principal_values": [-101.6, -84.7, -81.8]}, {"atom": "Si282", "isotope": "Si-29", "isotropic": -59.0, "principal_values": [-70.1, -54.8, -52.2]}, {"atom": "O169", "isotope": "O-17", "isotropic": -20.7, "principal_values": [-44.8, -8.8, -8.4]}], "localised_orbitals": [{"eV": -1.56, "spin": "up", "filling": 1.0, "share_on_the_near_atoms": 0.79, "largest_shares": {"Si290": 0.24, "Si282": 0.14, "Si160": 0.13, "O139": 0.06}}, {"eV": -0.32, "spin": "up", "filling": 1.0, "share_on_the_near_atoms": 0.96, "largest_shares": {"Si290": 0.54, "O169": 0.09}}], "included_correction_for_periodic_images_eV": -0.13, "near_atoms_angstrom": {"O201": [0.12, 0.75, 1.79], "O169": [-0.79, -1.81, 0.97], "H104": [-1.14, 1.29, -1.74], "Hf140": [-0.51, -0.9, 2.66], "Si138": [1.01, 2.06, 2.02], "O107": [2.34, -1.46, -1.42], "O289": [0.96, 2.95, 0.68], "O242": [2.55, -1.71, 1.28], "Si290": [-0.19, -3.29, 0.58], "Si93": [-1.42, 0.87, -3.14], "Si96": [1.66, -1.75, -2.89], "Si175": [3.26, -1.98, -0.17], "O262": [2.6, 1.73, 2.21], "O99": [0.46, -2.84, -2.62], "O252": [1.31, -0.97, 3.61], "Si269": [2.71, -1.49, 2.9], "Si87": [0.47, -0.08, -4.22], "O139": [-0.12, -2.96, 3.37], "O173": [-2.2, -1.15, 3.75], "O286": [-1.43, 1.18, 4.37], "O220": [-0.16, 4.97, -0.32], "Si160": [-1.36, -4.82, -0.52], "Si282": [0.03, -4.4, 2.6], "O106": [-1.51, -4.6, -2.13], "Hf182": [0.02, 2.35, 5.23], "O236": [-2.82, -5.19, 0.12], "Hf239": [-3.22, 2.41, 4.45], "O190": [1.41, -5.11, 3.02], "Hf208": [-1.95, -0.22, 5.81], "O127": [-1.19, -5.39, 3.11]}}, "change of HSE06's formation energy in a cell of twice the area, eV": 0.04, "higher_forms_without_the_electronic_search": {"HSE06": [{"eV_higher": 0.05, "net_spin_moment_mu_B": 1, "new_bonds_angstrom": {"Hf140–O169": 2.01, "Si160–Si290": 2.24, "O220–Si290": 1.64, "Hf239–O286": 2.11, "Si282–Si290": 2.25}, "broken_bonds_angstrom": {"Hf140–O286": 3.41, "Si160–O220": 3.19, "O169–Si282": 3.66}}], "r²SCAN": [{"eV_higher": 0.54, "net_spin_moment_mu_B": 1, "new_bonds_angstrom": {"O201–Si290": 1.86}}]}}, {"charge": "−2", "formation_energy_eV": {"HSE06": 4.54, "HISS": 5.27, "r²SCAN": 3.84}, "in_HSE06": {"net_spin_moment_mu_B": 0, "atoms": [{"atom": "Si290", "bonds_angstrom": {"O220": 1.718, "Si160": 2.249, "Si282": 2.261}, "bond_angles_degrees": [91.6, 99.2, 110.7], "iao_charge": -0.09}, {"atom": "Hf140", "bonds_angstrom": {"O169": 1.985, "O173": 2.03, "O201": 2.054, "O139": 2.127, "O252": 2.144}, "iao_charge": 1.71, "iao_charge_in_the_clean_stack": 1.69}, {"atom": "O286", "bonds_angstrom": {"Hf182": 2.025, "Hf208": 2.03, "Hf239": 2.107}, "bond_angles_degrees": [102.3, 107.3, 107.5], "iao_charge": -0.72, "iao_charge_in_the_clean_stack": -0.74}, {"atom": "Si160", "bonds_angstrom": {"O169": 1.661, "O236": 1.669, "O106": 1.681, "Si290": 2.249}, "bond_angles_degrees": [100.3, 101.4, 102.1, 113.2, 114.4, 125.5], "iao_charge": 1.36, "iao_charge_in_the_clean_stack": 1.84}, {"atom": "O220", "bonds_angstrom": {"Si251": 1.597, "Si290": 1.718}, "bond_angles_degrees": [120.6], "iao_charge": -0.93, "iao_charge_in_the_clean_stack": -0.93}, {"atom": "O169", "bonds_angstrom": {"Si160": 1.661, "Hf140": 1.985}, "bond_angles_degrees": [135.7], "iao_charge": -0.84, "iao_charge_in_the_clean_stack": -0.93}, {"atom": "Si282", "bonds_angstrom": {"O190": 1.631, "O127": 1.654, "O139": 1.684, "Si290": 2.261}, "bond_angles_degrees": [97.7, 103.2, 104.2, 106.3, 112.7, 129.2], "iao_charge": 1.26, "iao_charge_in_the_clean_stack": 1.77}], "new_bonds_angstrom": {"Hf140–O169": 1.98, "Si160–Si290": 2.25, "O220–Si290": 1.72, "Hf239–O286": 2.11, "Si282–Si290": 2.26}, "broken_bonds_angstrom": {"Hf140–O286": 3.43, "Si160–O220": 3.04, "O169–Si282": 3.57}, "largest_move_of_a_host_atom_angstrom": {"within 5 Å": 2.08, "beyond": 0.62}, "localised_orbitals": [{"eV": 0.73, "spin": "both", "filling": 1.0, "share_on_the_near_atoms": 0.94, "largest_shares": {"Si290": 0.51, "Si282": 0.09, "Si160": 0.08}}], "included_correction_for_periodic_images_eV": -0.19, "near_atoms_angstrom": {"O201": [0.16, 0.39, 1.56], "H104": [-1.09, 1.36, -1.71], "Hf140": [-0.66, -1.38, 2.22], "Si138": [1.03, 1.73, 1.87], "O169": [-1.71, -2.25, 0.78], "O289": [0.99, 2.79, 0.62], "O107": [2.51, -1.42, -1.42], "O242": [2.68, -1.68, 1.26], "Si93": [-1.36, 0.95, -3.11], "O262": [2.66, 1.53, 2.06], "Si96": [1.78, -1.64, -2.86], "O99": [0.53, -2.65, -2.59], "O252": [1.11, -1.26, 3.43], "Si175": [3.4, -1.99, -0.16], "Si160": [-1.67, -3.72, 0.01], "Si269": [2.61, -1.62, 2.87], "Si87": [0.56, 0.02, -4.18], "Si251": [1.57, 3.96, -0.33], "O106": [-1.74, -3.63, -1.67], "O173": [-2.15, -1.29, 3.59], "Si290": [0.45, -4.36, 0.36], "O139": [-0.21, -3.28, 3.07], "O286": [-1.53, 1.15, 4.37], "O220": [0.47, 5.1, -0.59], "Si282": [0.01, -4.85, 2.53], "O236": [-3.03, -4.65, 0.3], "Hf182": [-0.01, 2.24, 5.15], "Hf239": [-3.27, 2.34, 4.45], "Hf208": [-1.96, -0.33, 5.7], "O127": [-1.29, 5.23, 3.17], "O190": [1.32, -5.38, 3.33]}}, "change of HSE06's formation energy in a cell of twice the area, eV": -0.44, "higher_forms_without_the_electronic_search": {"r²SCAN": [{"eV_higher": 0.18, "net_spin_moment_mu_B": 0, "new_bonds_angstrom": {"Hf140–O169": 1.9, "Si160–Si290": 2.23, "O169–Si290": 1.69, "Si282–Si290": 2.33}, "broken_bonds_angstrom": {"Hf140–O286": 2.93, "Si160–O169": 3.29, "O169–Si282": 3.1}}]}}], "to_add_to_HSE06's_formation_energies_eV": {"with Si from amorphous SiO₂ that is in equilibrium with the element O": 8.58}, "agreement_of_the_functionals": {"formation_energies_of_one_sign": "5 of 5"}, "run_times": ["r²SCAN relaxation in our DFT code, 36 runs (289 to 290 atoms): 156 to 3,984 s each on 16 vCPUs (AMD EPYC, Intel Xeon, Intel Xeon Platinum 8488C).", "search of the defect's forms with the learned potential PET-MAD, 2 runs (290 atoms): 832 to 925 s each on 16 vCPUs (AMD EPYC).", "r²SCAN single point with a search for lower states in our DFT code, 5 runs (289 to 290 atoms): 184 to 1,759 s each on 32 vCPUs (AMD EPYC, AMD EPYC 9755, Intel Xeon).", "r²SCAN rough single points on the proposed forms in our DFT code, 8 runs (290 atoms): 180 to 587 s each on 16 vCPUs (AMD EPYC, Intel Xeon, Intel Xeon 6975P-C).", "relaxations with a learned potential, and not DFT, 9 runs (290 atoms): 5 to 34 s each on one shared H100.", "r²SCAN relaxation in our DFT code, 12 runs (289 to 290 atoms): 15 to 41 s each on one H100.", "r²SCAN single point with a search for lower states in our DFT code, 4 runs (290 atoms): 22 to 92 s each on one H100.", "HSE06 relaxation in our DFT code (289 atoms): 481 s on 32 vCPUs (AMD EPYC).", "HSE06 single point with a search for lower states in our DFT code, 10 runs (289 to 290 atoms): 64 to 213 s each on one H100.", "HSE06 relaxation in our DFT code, 12 runs (290 to 579 atoms): 26 to 173 s each on one H100.", "HISS single point with a search for lower states in our DFT code, 5 runs (290 atoms): 81 to 108 s each on one H100.", "HISS single point with a search for lower states in our DFT code (289 atoms): 100 s on one H200.", "TASK single point with a search for lower states in our DFT code, 5 runs (290 atoms): 20 to 68 s each on one H100.", "TASK single point with a search for lower states in our DFT code (289 atoms): 215 s on 32 vCPUs (AMD EPYC).", "HSE06 relaxation in our DFT code (578 atoms): 81 s on one H200."]}